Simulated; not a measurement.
{"formula": "MgBe2P2", "space_group": "P-3m1", "property": "relaxed structure and formation energy", "method": {"name": "r²SCAN", "program": "dft", "known_error": "On compounds other than oxides and halides in our tests, it missed measured formation enthalpies by 0.06 eV per atom and volumes by 1.6% on average. Its competing phases and elements may have used any of our builds. Put on one zero, their energies agreed within 0.13 meV per atom in nine of ten, but about one magnetic run in fifty ended in another state."}, "notes": ["A learned potential took the relaxation's first steps, and DFT finished it. No distortion of lower symmetry was looked for, except any that an order of spins or orbitals brings, so the crystal may be unstable against one.", "The hull is built from a list of measured and predicted phases of these elements, in the same method. Most of those were relaxed by a learned potential and then loosely by DFT, which in a few left the potential's cell as it was.", "The formation energy is relative to hcp Mg, hcp Be and black P (measured enthalpies usually start from red P or else from white P, which lies higher).", "Our list of phases has no other structure of this formula, so none was compared."], "values": {"formation_energy_eV_per_atom": -0.576, "energy_above_hull_meV_per_atom": 0, "cohesive_energy_eV_per_atom": 3.79, "band_gap_eV": 1.07, "gap_is_direct": false, "least_direct_gap_eV": 3.12, "density_g_per_cm3": 2.43, "volume_Å3_per_atom": 14.27, "magnetic_order": "none", "dimensions_of_bonding": 3, "is_polar": false, "nearest_neighbours_Å": {"Be–P": 2.21, "Mg–P": 2.68}, "neighbours": {"Mg": "6 P at 2.68 Å [MgP₆ octahedron, angles 86 to 94°]", "Be": "4 P (3 at 2.21 and 1 at 2.23 Å) [BeP₄ tetrahedron]", "P": "4 Be (3 at 2.21 and 1 at 2.23 Å) and 3 Mg at 2.68 Å"}, "shortest_distances_of_other_pairs_Å": {"Be–Be": 2.62, "Mg–Be": 3.13, "Mg–Mg": 3.64}, "lowest_mixture_of_other_formulas": [{"formula": "Be3P2", "space_group": "P4_2/nmc", "share_of_atoms": 0.667, "formation_energy_eV_per_atom": -0.331, "structure_is_by_analogy": true}, {"formula": "Mg3P2", "space_group": "Ia-3", "share_of_atoms": 0.333, "formation_energy_eV_per_atom": -0.824, "structure_is_from": "the Materials Project"}], "energy_above_that_mixture_meV_per_atom": -81}, "structure": {"cell": {"a": 3.645, "c": 6.203}, "sites": [["Mg", "1a", 0, 0, 0], ["Be", "2d", "1/3", "2/3", 0.3738], ["P", "2d", "1/3", "2/3", 0.7329]], "relaxed_in": "r²SCAN", "before_relaxation": {"source": "a calculated one from the Materials Project", "space_group": "P-3m1", "cell": {"a": 3.646, "c": 6.209}, "sites": [["Mg", "1a", 0, 0, 0], ["Be", "2d", "1/3", "2/3", 0.3741], ["P", "2d", "1/3", "2/3", 0.7328]]}}, "notes_on_the_results": {"notes": ["Through its 6 P, Mg shares edges with 6 Mg and 6 Be, and corners with 12 Be. Through its 4 P, Be shares edges with 3 Mg and 3 Be, and corners with 6 Mg and 6 Be (Be–P–Be 111°).", "The relaxed crystal is itself among the listed phases, one from the Materials Project, and the Materials Project or the COD lists a sample in its space group.", "No moments survive from a start with parallel spins.", "The band gap is indirect, from Γ to K. The least direct gap lies at M.", "At its size, the gap in r²SCAN is typically 20 to 40% too narrow, by our tests, and can be under half the real one."]}, "run_times": {"relaxation_and_ground_state": ["r²SCAN single point, 2 runs (5 atoms): 5 s (196 k-points, spin-polarised) and 5 s (600 k-points) on 4 vCPUs (Intel Xeon).", "r²SCAN relaxation (5 atoms, 196 k-points, 7 steps): 6 s on 4 vCPUs (Intel Xeon).", "r²SCAN single point with band energies, 2 runs (5 atoms, 196 k-points): 5 s (bands at 126 k-points) and 5 s (bands at 39 k-points) on 4 vCPUs (AMD EPYC).", "Together these used 1.7 vCPU-minutes."]}}